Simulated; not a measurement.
{"formula": "RbZnBrCl2", "space_group": "P2_1/m", "property": "band gap", "method": {"name": "HSE06, without phonons or spin–orbit coupling, but for the values that name the coupling", "program": "dft"}, "values": {"band_gap_eV": 5.56, "gap_type": "direct", "valence_top_at": "Γ", "conduction_bottom_at": "Γ", "least_direct_gap_eV": 5.56, "band_gap_with_spin_orbit_eV": 5.51}, "structure": {"cell": {"a": 7.391, "b": 5.726, "c": 7.441, "beta": 104.02}, "sites": [["Rb", "2e", 0.1826, 0.25, 0.299], ["Zn", "2e", 0.4247, 0.25, 0.8419], ["Br", "2e", 0.0967, 0.25, 0.7652], ["Cl", "2e", 0.5724, 0.25, 0.142], ["Cl", "2e", 0.5928, 0.25, 0.6365]], "relaxed_in": "r²SCAN+rVV10", "starting_structure": "a calculated one from the Alexandria database"}, "ground_state": {"method": "r²SCAN+rVV10", "program": "dft", "energy_above_hull_meV_per_atom": 32, "band_gap_eV": 4.71, "magnetic_order": "none"}, "notes_on_the_results": {"notes": ["The gap with spin–orbit coupling is HSE06's, less the 0.05 eV that the coupling takes from the gap in r²SCAN on this structure."], "on_the_method": {"known_error": "In our tests on ten ionic halides to which it gave 4 to 6 eV, HSE06 was 1.1 to 2.6 eV narrower than the measured band gap."}}, "run_times": {"this_property": ["HSE06 single point with band energies (10 atoms, 18 k-points, bands at 6 k-points): 23 s on 16 vCPUs (Intel Xeon).", "r²SCAN single point, 2 runs (10 atoms): 10 s (36 k-points) and 26 s (120 k-points) on 4 vCPUs (Intel Xeon).", "r²SCAN single point with band energies (10 atoms, 36 k-points, bands at 96 k-points): 4 s on 16 vCPUs (AMD EPYC).", "r²SCAN single point with band energies (10 atoms, 36 k-points, bands at 5 k-points): 10 s on 4 vCPUs (Intel Xeon).", "r²SCAN+SOC single point with band energies (10 atoms, 36 k-points, with a search for the band edges over many further k-points): 14 s on 16 vCPUs (Intel Xeon).", "Together these used 14 vCPU-minutes.", "Of these, the runs added for a study of the band edges with spin–orbit coupling (methods run: r²SCAN, r²SCAN+SOC) used 7.9 vCPU-minutes.", "A calculation may also rest on runs that weren't added for it."]}}